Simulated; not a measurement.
{"formula": "Y4RuZn3", "space_group": "P4/mmm", "property": "electric field gradients and quadrupole couplings", "method": {"name": "r²SCAN", "program": "dft", "known_error": "In our tests on 74 crystals, 83 quadrupole couplings of various elements lay typically 10% from the measured ones, and within 25% four times in five, though small ones can be far off."}, "notes": ["The gradients are for atoms at rest. Vzz is the tensor's principal value of largest size. A coupling is the size of eQVzz/h, for the isotope's tabulated quadrupole moment Q (Stone, IAEA, INDC(NDS)-0833, 2021). A site's number counts its element's sites in the structure's order."], "caution": "Some of these results are doubtful; see the notes after them.", "structure": {"cell": {"a": 3.511, "c": 14.205}, "sites": [["Y", "2g", 0, 0, 0.1142], ["Y", "2g", 0, 0, 0.3722], ["Ru", "1c", 0.5, 0.5, 0], ["Zn", "1d", 0.5, 0.5, 0.5], ["Zn", "2h", 0.5, 0.5, 0.2465]], "relaxed_in": "r²SCAN", "starting_structure": "a calculated one from the Alexandria database"}, "values": {"sites": {"Y1": {"Vzz_1e21_V_per_m2": -0.07, "asymmetry": 0.0}, "Y2": {"Vzz_1e21_V_per_m2": -0.14, "asymmetry": 0.0}, "Ru": {"Vzz_1e21_V_per_m2": 3.55, "asymmetry": 0.0, "isotope": "101Ru", "quadrupole_coupling_size_MHz": 39.5, "highest_NQR_line_MHz": 11.8}, "Zn1": {"Vzz_1e21_V_per_m2": -0.72, "asymmetry": 0.0, "Vzz_axis": "along c", "isotope": "67Zn", "quadrupole_coupling_size_MHz": 2.12, "highest_NQR_line_MHz": 0.635}, "Zn2": {"Vzz_1e21_V_per_m2": 0.23, "asymmetry": 0.0, "Vzz_axis": "along c", "isotope": "67Zn", "quadrupole_coupling_size_MHz": 0.671, "highest_NQR_line_MHz": 0.201}}}, "ground_state": {"method": "r²SCAN", "program": "dft", "energy_above_hull_meV_per_atom": 11, "magnetic_order": "none"}, "notes_on_the_results": {"notes": ["At Zn2, a coarser mesh of k-points changes the gradient by 9%.", "At Y1, Y2 and Ru, a coarser mesh of k-points may change the gradient by up to a quarter, or by 0.04 × 10²¹ V/m² where it is small."]}, "run_times": {"this_property": ["r²SCAN single point with electric field gradients (8 atoms, 2,312 k-points): 14 s on 16 vCPUs (AMD EPYC).", "r²SCAN single point with electric field gradients (8 atoms, 1,014 k-points): 40 s on 4 vCPUs (Intel Xeon).", "Together these used 6.4 vCPU-minutes."]}}